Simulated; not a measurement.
{"property": "migration barrier of a dopant or an impurity", "host": "SnO2", "host_structure": "rutile", "guest": "V", "defect": "interstitial V", "charge": 3, "unpaired_electrons": 2, "choice_of_charge": "A rough first look in r²SCAN tried the charges +5, +4, +3 and +2. This one was taken as the lowest of those over part of the gap. It needn't be the stable one at a given Fermi level.", "definition": "The highest point of the lowest path that was found on which the guest can travel without end in at least one direction, counted from the defect's lowest form (a form is a relaxed local minimum), at a fixed charge and spin. As for diffusion in equilibrium, the path needn't pass through that form, though a guest that starts there has to get out of it first. The guest may take a host atom's site while that atom stays beside it (within 3.3 Å for the lowest form, unless the path has a lower one, and about 4.7 Å on the way, or 0.3 Å more in the larger cell). It leaves out the energy to form the defect, and any trapping at others.", "method": "Plane-wave PAW DFT in our DFT code, on the host's r²SCAN lattice, with the supercell fixed and all atoms free. Forms were relaxed from many starts and joined by climbing-image elastic bands, in r²SCAN at 420 eV, in 72 sites with one mean-value k-point. The search then went on from its low forms and hops in 270 sites with one mean-value k-point. In all it took 62 relaxations and 31 bands in r²SCAN. r²SCAN's barrier is from single points on the deciding structures, at 520 eV with 2×2×2 k-points. HSE06's adds to each of those the change from r²SCAN to HSE06 in the 72-site cell, where both relaxed the forms and the bands. HSE06 had no search of its own. The number of unpaired electrons was held, and a path on which it changes could be lower. A charged cell has a uniform background, and no correction, which would nearly cancel in a barrier. There is no zero-point, thermal, spin–orbit or added dispersion term.", "known_errors": "Against measured barriers of interstitials, r²SCAN missed 13 in covalent semiconductors, mostly silicon, by 0.11 eV on average (at worst 0.75 too low); 5 of H, Li and He in TiO₂, SnO₂ and In₂O₃ by 0.42 eV on average (at worst 1.15 too low); and 10 loosely measured ones, most in nitrides, by 0.43 eV on average (at worst 1.15 too low). HSE06 did about as well. None was of a halogen or in HfO₂, ZrO₂ or Al₂O₃, and a measured barrier can include trapping or be along a harder direction. The search can miss a lower form or path. A second one, with other random starts and twice the effort, moved 3 of 97 barriers by over 0.1 eV. VASP, on the same structures, came within 0.02 eV of 18 r²SCAN barriers of closed-shell defects in hosts with a gap, on average, and 0.11 at worst.", "migration_barrier_eV": {"r2SCAN": 0.77, "HSE06": 0.79}, "r2SCAN_barrier_is_for_travel": "along [0 0 1]", "directions": {"about": "These are r²SCAN's as relaxed, and those by extent count from form A. Directions and planes are in the conventional cell, and stand for their equivalents, which together may span more dimensions than one path does. All but the lowest had a lighter search, and so are upper bounds.", "r2SCAN_barriers_by_extent_of_travel_eV": {"along [0 0 1]": 0.77, "in all three dimensions": 1.79}}, "path": {"about": "Structures and energies here are r²SCAN's as relaxed, before the final single points, and energies count from form A. A letter stands for all of a form's copies by symmetry, and a hop may be taken either way. Up to five of the lowest forms are listed, with those on the path. Other atoms than those named may lie well off their sites.", "forms": {"A": {"r2SCAN_energy_eV": 0.0, "is": "V between the sites. Nearest to the guest are 6 O at 1.90 to 2.08 Å."}, "B": {"r2SCAN_energy_eV": 1.18, "is": "V 0.5 Å from a site of Sn, with a displaced Sn atom 2.7 Å from it. Nearest to the guest are 3 O at 1.83 to 1.91 Å and 1 O at 2.17 Å."}, "C": {"r2SCAN_energy_eV": 1.57, "is": "V between the sites. Nearest to the guest are 2 O at 1.85 Å and 4 O at 2.13 to 2.17 Å."}}, "hops": [{"hop": 1, "between": ["A", "A"], "largest_moves": "V by 1.6 Å", "r2SCAN_energies_along_it_eV": [0.0, 0.37, 0.77, 0.37, 0.0], "is_the_highest": true}], "a_sequence_of_hops_that_repeats": [1], "at_the_highest_saddle": "Nearest to the guest are 4 O at 1.89 Å."}, "r2SCAN_as_relaxed_by_sites_in_the_supercell_eV": {"72": 0.8, "270": 0.77, "72, for the larger cell's form and saddle": 0.79}, "structures": {"about": "The cells are the host's r²SCAN ones. The atoms are those within 4.5 Å of the guest, in Å from it, as r²SCAN relaxed them. The saddle needn't lie beside the lowest form.", "space_group": "P4_2/mnm (136)", "conventional_cell_ang": [[4.76, 0.0, 0.0], [0.0, 4.76, 0.0], [0.0, 0.0, 3.2]], "supercell_ang": [[14.28, 0.0, 0.0], [0.0, 14.28, 0.0], [0.0, 0.0, 16.002]], "lowest_form": ["V 0.00 0.00 0.00", "O -1.05 -1.58 0.00", "O 1.05 1.58 0.00", "O 1.30 -0.79 1.41", "O -1.30 0.79 -1.41", "O -1.30 0.79 1.41", "O 1.30 -0.80 -1.41", "Sn -2.72 -0.06 0.00", "Sn 2.72 0.06 0.00", "Sn -0.01 2.54 1.64", "Sn 0.01 -2.54 1.64", "Sn -0.01 2.54 -1.64", "Sn 0.01 -2.54 -1.64", "O -0.94 3.31 0.00", "O 0.94 -3.32 0.00", "O -0.89 -1.48 3.15", "O 0.90 1.48 3.16", "O 0.90 1.48 -3.16", "O -0.89 -1.48 -3.16", "O -3.34 -0.94 1.66", "O -3.34 -0.94 -1.66", "O 3.34 0.94 1.66", "O 3.34 0.94 -1.66", "Sn -2.34 -0.01 3.21", "Sn -2.34 -0.02 -3.21", "Sn 2.35 0.01 3.21", "Sn 2.34 0.01 -3.21", "O -3.88 1.52 0.00", "O 3.88 -1.52 0.00", "O -1.47 -3.89 1.60", "O 1.47 3.89 1.60", "O 1.47 3.89 -1.60", "O -1.47 -3.90 -1.60"], "highest_saddle": ["V 0.00 0.00 0.00", "O 1.45 -0.95 0.74", "O 0.95 1.45 -0.74", "O -0.95 -1.45 -0.74", "O -1.45 0.95 0.74", "O -1.44 0.86 -2.27", "O 1.44 -0.86 -2.27", "O -0.86 -1.44 2.27", "O 0.86 1.44 2.27", "Sn 2.69 0.04 -0.86", "Sn -0.04 2.69 0.86", "Sn -2.69 -0.03 -0.86", "Sn 0.03 -2.69 0.86", "Sn 0.02 -2.41 -2.42", "Sn -0.03 2.42 -2.42", "Sn -2.42 -0.02 2.42", "Sn 2.41 0.03 2.42", "O 0.93 -3.33 -0.81", "O 3.33 0.93 0.81", "O -0.93 3.33 -0.81", "O -3.33 -0.93 0.81", "O 3.91 -1.51 -0.80", "O 1.51 3.91 0.80", "O -1.51 -3.91 0.80", "O -3.91 1.51 -0.80", "O -3.34 -0.97 -2.47", "O 3.34 0.97 -2.47", "O 0.97 -3.34 2.47", "O -0.97 3.34 2.47", "O 0.89 1.44 -3.97", "O -0.89 -1.44 -3.97", "O 1.44 -0.89 3.97", "O -1.44 0.89 3.97"]}, "warnings_in_any_run_including_those_set_aside": {"cutoff_below_recommended": "The cutoff of 420 eV is below the recommended 500 eV.", "changed_orbitals": "An atom's p, d or f electrons moved to other orbitals or atoms between two SCF runs.", "changed_spin": "The magnetic moment of an atom or the cell changed by 0.9 Bohr magnetons between two SCF runs.", "neb_electronic_states": "The barrier may be based on energies from two different electronic states.", "neb_end_point": "The last end point is at least 0.371 eV higher than another geometry on the same side of the energy maximum, so the barrier from this end point is underestimated."}, "run_times": ["a first look at one charge, with several r²SCAN relaxations side by side, in our DFT code (73 atoms): 410 s on 16 vCPUs (AMD EPYC).", "a stretch of the search, which is many r²SCAN relaxations and elastic bands, in our DFT code, 2 runs (73 atoms): 390 to 6,263 s each on 16 vCPUs (AMD EPYC).", "r²SCAN single point, in our DFT code, 4 runs (73 atoms): 10 to 19 s each on 16 vCPUs (AMD EPYC).", "a stretch of the search, which is many r²SCAN relaxations and elastic bands, in our DFT code (271 atoms): 5,597 s on 32 vCPUs (AMD EPYC).", "r²SCAN single point, at the higher cutoff and on the finer mesh, in our DFT code, 2 runs (271 atoms): 874 to 1,132 s each on 16 vCPUs (AMD EPYC).", "relaxations in r²SCAN and then in HSE06, in our DFT code (73 atoms): 227 s on 16 vCPUs (AMD EPYC).", "elastic bands in r²SCAN and then in HSE06, with their ends' relaxations, in our DFT code (73 atoms): 840 s on 16 vCPUs (AMD EPYC).", "HSE06 single point, in our DFT code (73 atoms): 94 s on 16 vCPUs (AMD EPYC)."]}